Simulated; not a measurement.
{"formula": "Nb4InB2As", "space_group": "P-6m2", "property": "optical response and colour of a metal", "method": {"name": "r²SCAN", "program": "dft", "known_error": "In our tests on 21 metals, its reflectance near 633 nm missed the measured one by 4 percentage points in the median, but by 19 to 28 in copper, TiN and AuAl₂, and in an earlier test by 38 in VN."}, "notes": ["The spectrum is that of independent particles, without local fields or spin–orbit coupling. The free electrons' damping isn't calculated, but taken as 0.1 eV. The transitions between bands are smeared by 0.1 eV, and their lifetimes, which would smooth peaks and dips, are left out.", "A reflectance is a flat surface's at normal incidence, and the colour is that of its mirror reflection in daylight. They and ε are means over polarisations. The film is free-standing and has that mean ε, and the sunlight is AM1.5G. The sphere is far smaller than the wavelength, and a value for a range is a mean over photon energy.", "The lowest plasmon is taken as the first energy at which ε₁ rises through zero with an ε₂ under 2, or under 5 if that zero is sharp. The strongest peak of energy loss can lie far higher. Over 8 eV ε₁ often grazes zero, so the plasmon can be many eV wide, and another zero could have counted. Its energy hasn't been tested against measurement."], "values": {"unscreened_plasma_energy_of_free_electrons_eV": 2.1, "polarisation_of_plasmon_and_onset": "none, as they are those of the mean ε", "lowest_plasmon_eV": 19.49, "interband_onset_eV": null, "reflectance_percent": {"450 nm": 49, "550 nm": 48, "633 nm": 48, "650 nm": 48}, "permittivity_at_633_nm": {"ε1": 7.4, "ε2": 18}, "interband_ε2": {"0.5 eV": 58, "0.75 eV": 41, "1 eV": 32, "1.25 eV": 29, "1.5 eV": 25, "2 eV": 18, "3 eV": 16, "5 eV": 14}, "colour_CIELAB": {"L*": 75, "a*": -1, "b*": -1, "C*": 1}, "sunlight_absorbed_by_an_opaque_piece_percent": 48, "daylight_through_a_10_nm_film_percent": 23, "width_of_hyperbolic_range_eV": 0.0, "absorption_of_a_small_sphere_in_water_um2_per_um3": {"400 to 700 nm": 11, "700 to 1350 nm": 4.7}, "mean_interband_ε2_from_800_to_2500_nm": 35}, "structure": {"cell": {"a": 3.322, "c": 13.194}, "sites": [["Nb", "2g", 0, 0, 0.3632], ["Nb", "2h", "1/3", "2/3", 0.1786], ["In", "1a", 0, 0, 0], ["B", "2i", "2/3", "1/3", 0.2679], ["As", "1d", "1/3", "2/3", 0.5]], "relaxed_in": "r²SCAN", "starting_structure": "a calculated one from the Open Quantum Materials Database"}, "ground_state": {"method": "r²SCAN", "program": "dft", "energy_above_hull_meV_per_atom": 54, "magnetic_order": "none"}, "notes_on_the_results": {"notes": ["The mean ε₁ first rises through zero at 0.21 eV, but with an ε₂ of 101 that is too damped to count as a plasmon. The lowest zero that is sharp, or has little loss, is the plasmon at 19.49 eV.", "The mean ε₂ of the transitions between bands is already over 1 at 0.3 eV, the lowest energy that is looked at, so no onset is given. A clear window, in which it stays under 1 just above the plasmon, is looked for only where the plasmon lies under 5 eV.", "At 633 nm, depending on the polarisation, it reflects 45% across c and 53% along c, a contrast of 8 points.", "The absorption of a small sphere of it in water has no strong, clear peak between 0.5 and 5 eV, but rises to 35 μm² per μm³ by 5 eV. The sphere's plasmon needs ε₁ near −3.5 and a small ε₂.", "From 4.82 eV to 5.36 eV, ε₁ is negative for one polarisation and positive for another, and that is the widest of several such stretches. But to count as hyperbolic it has to be larger in size than ε₂ in both, and no such range is 0.05 eV wide. Within that stretch it comes nearest at 5.10 eV, where ε is −3.0 + 15i across c and 2.5 + 13i along c."]}, "run_times": {"this_property": ["r²SCAN single point with independent-particle optics (8 atoms, 676 k-points, 103 bands, k·p interpolation between the k-points): 40 s on 4 vCPUs (AMD EPYC)."]}}